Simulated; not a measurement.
{"formula": "C10H5Ag2N3O4", "space_group": "Cc", "property": "relaxed structure and formation energy", "method": {"name": "r²SCAN+rVV10", "program": "dft", "known_error": "On molecular and organic crystals with hydrogen in our tests, none with a Hubbard U, it put 14 formation energies 0.1 eV per atom below their measured enthalpies, and made volumes 5% too small, on average. Its competing phases and elements may have used any of our builds. Put on one zero, their energies agreed within 0.13 meV per atom in nine of ten, but about one magnetic run in fifty ended in another state."}, "notes": ["The hull is built from a list of measured and predicted phases of these elements, in the same method. Most of those were relaxed by a learned potential and then loosely by DFT, which in a few left the potential's cell as it was.", "In our tests the cohesive energies of 22 transition metals missed by 0.4 eV per atom on average, and a compound carries its elements' errors in proportion.", "The formation energy leaves out zero-point energy, which matters with so much hydrogen.", "An organic compound can lie far above the hull and still keep, since its bonds change only over high barriers.", "The groups are judged by their atoms' distances, and leave out bonds to metals.", "A label such as Ag1 counts that element's sites, in the structure's order.", "The formation energy is relative to fcc Ag, graphite, O₂ molecules, N₂ molecules and H₂ molecules.", "Our list of phases has no other structure of this formula, so none was compared.", "r²SCAN+rVV10 puts Cu's and Ag's filled d levels too high, so such a compound's gap is typically 0.6 to 1.1 eV too narrow, and can close."], "caution": "Some of these results are doubtful; see the notes after them.", "structure": {"cell": {"a": 5.039, "b": 19.83, "c": 10.337, "beta": 98.32}, "sites": [["Ag", "4a", 0, 0.0883, 0], ["Ag", "4a", 0.128, 0.275, 0.6564], ["C", "4a", 0.0466, 0.4564, 0.2461], ["C", "4a", 0.0533, 0.3338, 0.3019], ["C", "4a", 0.0624, 0.056, 0.5939], ["C", "4a", 0.1127, 0.248, 0.9904], ["C", "4a", 0.1331, 0.1554, 0.3214], ["C", "4a", 0.16, 0.2292, 0.3374], ["C", "4a", 0.1694, 0.1113, 0.6637], ["C", "4a", 0.3569, 0.2698, 0.4088], ["C", "4a", 0.421, 0.1067, 0.7401], ["C", "4a", 0.4247, 0.0098, 0.1749], ["O", "4a", 0.1791, 0.309, 1.0032], ["O", "4a", 0.2535, 0.1992, 0.0421], ["O", "4a", 0.3329, 0.1179, 0.3755], ["O", "4a", 0.4324, 0.3699, 0.7578], ["N", "4a", 0.1865, 0.004, 0.0982], ["N", "4a", 0.2846, 0.3354, 0.3854], ["N", "4a", 0.4715, 0.2297, 0.7722], ["H", "4a", 0.0216, 0.4413, 0.6785], ["H", "4a", 0.0557, 0.1578, 0.6539], ["H", "4a", 0.2426, 0.4642, 0.303], ["H", "4a", 0.372, 0.4401, 0.0306], ["H", "4a", 0.4823, 0.1472, 0.4282]], "relaxed_in": "r²SCAN+rVV10", "before_relaxation": {"source": "a measured one from the Crystallography Open Database", "space_group": "Cc", "cell": {"a": 5.218, "b": 20.188, "c": 10.503, "beta": 101.14}, "sites": [["Ag", "4a", 0, 0.0899, 0], ["Ag", "4a", 0.1148, 0.2723, 0.6516], ["C", "4a", 0.0347, 0.4549, 0.2444], ["C", "4a", 0.0441, 0.3343, 0.2975], ["C", "4a", 0.0603, 0.0534, 0.5926], ["C", "4a", 0.0992, 0.2469, 0.9859], ["C", "4a", 0.1181, 0.1591, 0.3155], ["C", "4a", 0.1477, 0.232, 0.3338], ["C", "4a", 0.1625, 0.1092, 0.6604], ["C", "4a", 0.345, 0.2709, 0.4035], ["C", "4a", 0.4126, 0.1054, 0.736], ["C", "4a", 0.4147, 0.008, 0.1762], ["O", "4a", 0.166, 0.3066, 0.9978], ["O", "4a", 0.2428, 0.1993, 0.0379], ["O", "4a", 0.3181, 0.1221, 0.3717], ["O", "4a", 0.4244, 0.366, 0.7515], ["N", "4a", 0.1789, 0.0049, 0.0996], ["N", "4a", 0.276, 0.3358, 0.381], ["N", "4a", 0.4611, 0.2273, 0.7668], ["H", "4a", 0.0022, 0.4516, 0.6839], ["H", "4a", 0.0666, 0.1482, 0.6557], ["H", "4a", 0.1994, 0.4598, 0.2963], ["H", "4a", 0.3974, 0.443, 0.0384], ["H", "4a", 0.4442, 0.146, 0.3985]]}}, "values": {"formation_energy_eV_per_atom": -0.276, "energy_above_hull_meV_per_atom": 222, "cohesive_energy_eV_per_atom": 5.31, "band_gap_eV": 2.28, "gap_is_direct": false, "least_direct_gap_eV": 2.32, "density_g_per_cm3": 2.9, "volume_Å3_per_atom": 10.65, "magnetic_order": "none", "covalent_groups_of_non_metals_per_formula_unit": {"C10H5N3O4": 1}, "dimensions_of_bonding": 3, "is_polar": true, "nearest_neighbours_Å": {"O–H": 1.04, "C–H": 1.08, "C–O": 1.23, "C–N": 1.34, "C–C": 1.38, "Ag–N": 2.1, "Ag–O": 2.14}, "neighbours": {"Ag1": "2 N at 2.10 and 2.12 Å (173° apart) and 2 O at 2.55 and 2.86 Å [AgN₂O₂, with angles of 72 to 173°]", "Ag2": "2 O at 2.14 and 2.55 Å, 1 N at 2.15 Å and 3 C (1 at 2.93, 1 at 2.96 and 1 at 3.04 Å) [1 more O at 3.06 Å]", "C1 and C7": "1 H at 1.08 Å and 2 C at 1.38 to 1.40 Å (C–C–C 120°)", "C2": "2 N at 1.35 Å and 1 C at 1.46 Å", "C3 and C10": "1 H at 1.08 Å, 1 N at 1.34 Å and 1 C at 1.38 Å (N–C–C 123°)", "C4 and C5": "2 O at 1.23 to 1.31 Å (121 to 124° apart) and 1 C at 1.48 Å", "C6": "1 N at 1.35 Å and 2 C at 1.40 and 1.48 Å", "C8": "1 N at 1.36 Å, 2 C at 1.40 and 1.48 Å and 2 Ag at 2.96 and 3.02 Å", "C9": "3 C (2 at 1.40 and 1 at 1.46 Å)", "O1": "1 C at 1.26 Å", "O2": "1 C at 1.27 Å and 2 Ag at 2.14 and 2.55 Å", "O3": "1 H at 1.04 Å and 1 C at 1.31 Å", "O4": "1 C at 1.23 Å and 2 Ag at 2.55 and 2.86 Å", "N1, N2 and N3": "2 C at 1.34 to 1.36 Å (106 to 118° apart) and 1 Ag at 2.10 to 2.15 Å", "H1, H2, H3 and H4": "1 C at 1.08 Å", "H5": "1 O at 1.04 Å, facing 1 O at 1.46 Å (O–H···O 177°)"}, "shortest_distances_of_other_pairs_Å": {"Ag–Ag": 3.79}, "lowest_mixture_of_other_formulas": [{"formula": "C3H3O3N3", "space_group": "C2/c", "share_of_atoms": 0.417, "formation_energy_eV_per_atom": -0.711, "structure_is_from": "the Materials Project"}, {"formula": "C", "share_of_atoms": 0.292}, {"formula": "NH4HCO3", "space_group": "Pccn", "share_of_atoms": 0.208, "formation_energy_eV_per_atom": -0.965, "structure_is_from": "the Materials Project"}, {"formula": "Ag", "share_of_atoms": 0.083}], "energy_above_that_mixture_meV_per_atom": 222}, "measured": ["Measured at 298 K: a = 5.218 Å, b = 20.188 Å, c = 10.503 Å and β = 101.14° (Deng et al., Acta Crystallographica C, 2013; COD 2018992). The relaxed volume is 5.8% smaller. In the measured cell, the relaxed fractional coordinates put every atom but H within 0.09 Å of its measured place, and every H within 0.29 Å. A measured place of H is often rough, above all where it was found with X-rays, which hardly see H and put it too near the atom that it is bonded to.", "Measured: volume 11.31 Å³/atom (298 K, diffraction)."], "notes_on_the_results": {"notes": ["DFT reaches this structure both by itself and after a learned potential has taken the relaxation's first steps. No distortion of lower symmetry was looked for, except any that an order of spins or orbitals brings, so the crystal may be unstable against one.", "Its volume ends 6% smaller than in the measured structure from which it began.", "Through its 2 O and 2 N, Ag1 shares corners with 2 Ag (Ag–O–Ag 89 to 133°). Through its 2 O and 1 N, Ag2 shares corners with 2 Ag (Ag–O–Ag 89 to 133°). That count leaves out C.", "No moments survive from a start with parallel spins.", "The band gap is indirect, from the zone-boundary point k = (0.5, 0.5, −0.5) to the zone-boundary point k = (0, 1, 0). The least direct gap lies at the zone-boundary point k = (0, 1, 0). Here k is in the reciprocal axes of the conventional cell."]}, "run_times": {"relaxation_and_ground_state": ["The learned potential PET-MAD, first guess at the structure, which DFT may not use (48 atoms): 31 s on 4 vCPUs (AMD EPYC).", "r²SCAN+rVV10 single point, 3 runs (48 atoms): from 19 s (20 k-points, spin-polarised) to 26 s (81 k-points) on 16 vCPUs (AMD EPYC), summing to 64 s.", "r²SCAN+rVV10 relaxation, 2 runs (48 atoms): 22 s (16 k-points, 8 steps) and 42 s (20 k-points, 11 steps) on 16 vCPUs (AMD EPYC).", "r²SCAN+rVV10 single point with band energies, 3 runs (48 atoms, 20 k-points): from 12 s (bands at 9 k-points) to 29 s (bands at 60 k-points) on 16 vCPUs (AMD EPYC), summing to 69 s.", "Together these used 55 vCPU-minutes."]}}